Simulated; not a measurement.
{"formula": "IrPS", "space_group": "P2_13", "property": "point defect", "of": {"defect": "N on S's site"}, "method": {"name": "r²SCAN supercell at one k-point, searched from several starting structures in PBEsol, corrected for its size, and set against HSE06's band edges", "program": "VASP 6.6.1, with our DFT code for the band edges and the permittivity, and pydefect 0.10.1 for the correction", "known_error": "Twenty-four acceptors' levels were 0.26 eV from measured ones on average, and mostly too deep; formation energies were 0.5 eV off for Schottky and Frenkel pairs, nearly all in halides, and a like calculation of neutral oxygen vacancies was 0.8 eV off."}, "notes": ["Charges from +1 to −1 were calculated, in a supercell of 48 atoms whose images lie 9.8 Å apart. There, at one mean-value k-point, away from Γ, VASP relaxed nine defect structures with PBEsol, and then, with r²SCAN, the best at each charge that the defect held. A relaxation stops, often at its first step in the second functional, once it is predicted to gain under 4 meV more in the first or 8 meV in the second, and that gain is counted. One that runs out of steps may have up to 50 meV left. The size correction (after Kumagai and Oba) uses a static permittivity of 15.6.", "N₂ is taken as no richer than at 1000 K and 1 bar, and all else is at 0 K.", "The remaining notes are on the crystal's structure and ground state.", "The gap in r²SCAN is typically 20 to 30% too narrow, by our tests."], "caution": "Some of these results are doubtful; see the notes after them.", "values": {"host_band_gap_eV": 2.71, "stable_charges": [0, -1], "transition_levels": [{"charges": "0/-1", "above_valence_band_eV": 0.66, "below_conduction_band_eV": 2.05}], "formation_energy_with_fermi_level_at_valence_band_top_eV": {"+1": 3.39, "0": 2.89, "-1": 3.56}, "formation_energy_with_fermi_level_in_mid_gap_eV": 2.2, "growth_for_these_energies": {"favours_the_defect": "most", "chemical_potentials_from_elements_at_0_K_eV": {"N": -1.03, "S": -1.31}, "in_equilibrium_with": ["N₂ gas at 1000 K and 1 bar", "solid IrP₂ from the Materials Project", "solid Ir₂P from the Materials Project"]}, "unpaired_electrons": {"0": 1, "-1": 0}}, "structure": {"cell": {"a": 5.667}, "sites": [["Ir", "4a", 0.2562, 0.2562, 0.2562], ["P", "4a", 0.8616, 0.8616, 0.8616], ["S", "4a", 0.64, 0.64, 0.64]], "relaxed_in": "r²SCAN", "starting_structure": "a calculated one from the Materials Project"}, "ground_state": {"method": "r²SCAN", "program": "our DFT code", "energy_above_hull_meV_per_atom": 14, "magnetic_order": "none"}, "notes_on_the_results": {"notes": ["Aligned by the mean electrostatic potential, HSE06's valence-band top lies 0.39 eV below r²SCAN's, and its conduction-band bottom 0.19 eV above r²SCAN's, whose gap is 2.13 eV with the supercell's settings. These values leave out spin–orbit coupling, which narrows the ground state's gap by 0.06 eV. Unless it is said below, a deep level stays put while those edges move, so its depth changes by that edge's shift.", "No positive state was found to be stable in the gap (though the crossing (+1/0) lies only 0.50 eV inside the valence band).", "At a charge of −1, it has 1 P at 1.75 Å and 3 Ir at 2.38 Å, where S had 1 P at 2.18 Å and 3 Ir at 2.41 Å. At a charge of 0, with one unpaired electron and 44% of the atoms' spin on one N, it has 1 P at 1.74 Å and 2 Ir at 2.29 Å, where S had 1 P at 2.18 Å and 3 Ir at 2.41 Å (of which 1 Ir is now 2.70 Å away), and lies 0.3 Å off the site.", "The following capture's numbers are only for information, and aren't settled, since its level may in truth be shallow. At a charge of 0 the defect can capture an electron from the conduction-band bottom, which frees 2.05 eV. The atoms then move, by 1.7 amu^½ Å in mass-weighted distance, and give 0.29 eV to phonons, so the emission peaks at 1.76 eV. Of that relaxation, 0.03 eV is the correction for the cell's size, mostly for the ions' polarisation beyond it. The motion and its forces are only those within the cell. By the forces that set off that motion, the phonons' mean energy is 43 meV, and so the Huang–Rhys factor is 6.8. That makes the band 0.26 eV wide at half its height in the cold, and 0.32 eV at 300 K. The two states' parabolas cross 2.6 eV up, which is the classical barrier to capture without light. Any error in HSE06's gap passes into these energies.", "At a charge of +1, where it isn't stable, the last carriers may be the band's own, which only so small a cell holds near the defect. The depth of the level (0/−1) is nearly all the valence-band top's move to HSE06's and the size correction, so it may in truth be shallow. Only the nearest neighbours are listed, so longer bonds may be left out. In such a compound of Ir, HSE06's gap may be too wide as well as too narrow, and the levels' depths err with it. The edges' error also passes into the formation energies of charged states, and of those with a shallow or localised carrier.", "The remaining notes are on the crystal's structure and ground state.", "The crystal lies 14 meV per atom above another structure of this formula, one built by analogy with a form of IrSbS, in space group Pca2_1."]}, "run_times": {"this_property": ["Our DFT code, r²SCAN single point (12 atoms, 54 k-points): 9 s on 4 vCPUs (Intel Xeon).", "Our DFT code, HSE06 single point with band energies (12 atoms, 54 k-points, bands at 5 k-points): 49 s on 16 vCPUs (AMD EPYC).", "Our DFT code, r²SCAN single point with band energies (12 atoms, 5×5×5 k-mesh, bands at 4 k-points): 8 s on 4 vCPUs (Intel Xeon).", "Our DFT code, r²SCAN DFPT Γ-point phonons, permittivity and Born charges with their ground state (12 atoms, 5×5×5 k-mesh, further k-points of its own for the field's response): 25 s on 16 vCPUs (AMD EPYC).", "pydefect, finite-size charge corrections, 10 runs: 2 s each on 4 vCPUs (AMD EPYC), summing to 20 s.", "Its runs, timed or not, include those on the perfect crystal, and any on an element, but not those behind its hull of competing phases."]}}